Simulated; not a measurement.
{"formula": "Ge5As2Te8", "space_group": "C2/m", "property": "band gap", "method": {"name": "HSE06, without phonons or spin–orbit coupling, but for the values that name the coupling", "program": "dft", "known_error": "In our tests HSE06 closed several narrow gaps, of up to 0.3 eV, and an optical one of 0.75 eV. A zero can also be false where the real crystal has a lower symmetry."}, "notes": ["The calculation keeps the crystal's symmetry, so it could miss a gap that needs orbitals or charges to order, or atoms to pair."], "caution": "The crystal's structure or ground state is in some doubt; see the notes after the results.", "structure": {"cell": {"a": 13.066, "b": 5.876, "c": 11.746, "beta": 117.02}, "sites": [["Ge", "2a", 0, 0, 0], ["Ge", "4i", 0.2476, 0, 0.8662], ["Ge", "4i", 0.4829, 0, 0.7366], ["As", "4i", 0.2524, 0, 0.3648], ["Te", "2b", 0, 0.5, 0], ["Te", "2d", 0, 0.5, 0.5], ["Te", "4i", 0.0046, 0, 0.251], ["Te", "4i", 0.2512, 0, 0.1268], ["Te", "4i", 0.2413, 0, 0.6215]], "relaxed_in": "r²SCAN+rVV10", "starting_structure": "a calculated one from the Materials Project"}, "values": {"band_gap_eV": 0.0, "band_gap_with_spin_orbit_eV": 0.0}, "ground_state": {"method": "r²SCAN+rVV10", "program": "dft", "energy_above_hull_meV_per_atom": 76, "band_gap_eV": 0.0, "band_gap_with_spin_orbit_eV": 0.0, "magnetic_order": "none"}, "notes_on_the_results": {"notes": ["The valence and conduction bands overlap, by at least 0.44 eV.", "When HSE06 is made self-consistent with spin–orbit coupling, any gap is still under 0.05 eV.", "The remaining notes are on the crystal's structure and ground state.", "Another structure of this formula, one from the Materials Project in space group P-3m1, whose strongest bonds, judged by their lengths, form layers, lies 38 meV per atom below the crystal."]}, "run_times": {"this_property": ["HSE06 single point with band energies (15 atoms, 50 k-points, bands at 12 k-points): 54 s on 32 vCPUs (Intel Xeon).", "HSE06+SOC single point with band energies (15 atoms, 50 k-points, bands at 2 k-points): 15 min on 16 vCPUs (Intel Xeon).", "Together these used 4.6 vCPU-hours."]}}